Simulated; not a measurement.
{"formula": "ZnInGaTe2Se2", "space_group": "C2", "property": "orbital make-up of the electronic states", "method": {"name": "r²SCAN+rVV10, with Löwdin's projections of the states", "program": "our DFT code", "known_error": "In our tests on 61 crystals, our DFT code and VASP agreed within 0.05 eV on a centre and 1 point on a share nine times in ten, but another choice of orbitals often changes a share by 10 to 60% of itself, and typically moves a centre by 0.1 eV, or by 0.3 for an early metal's d and 0.7 for a metal's p."}, "notes": ["Our DFT code projects the states on free atoms' orbitals, made orthogonal by Löwdin's method, and our own script averages over energy, so counts and shares are approximate.", "A shell's centre is the mean energy of the middle 80% of its filled states, over all its element's atoms, and its marks are the means around their 10% and 90% points. Its count includes its share of the bonds, so a formally empty shell has one too.", "In our tests against measurement (in arXiv:1505.05245 and arXiv:2007.11150), r²SCAN put the d states of Zn and Cd 1.6 to 3.2 eV too high.", "Energies are from the valence-band top, and states are counted down to −17 eV. A shell may have gaps between its marks, so its centre is a mean and needn't be a level. Weight in a distant band can pull a mark far out, and the centre too.", "The shares of the highest filled and the lowest empty state are means over any states that are degenerate with them. Those within 0.3 eV can differ, since a flatter band nearby can outweigh that state.", "The rest of the states lies in shells that aren't named, such as most elements' outer s, or in no orbital, as between the atoms. Most metals' empty p shells aren't projected on, so their neighbours' counts and shares take in part of that weight.", "These states are calculated without spin–orbit coupling, which would split In 5p, Se 4p and Te 5p.", "The remaining notes are on the crystal's structure and ground state.", "The gap in r²SCAN+rVV10 is typically 20 to 30% too narrow, by our tests.", "With spin–orbit coupling a gap in r²SCAN+rVV10 is usually too narrow, so it needn't be nearer the real one than the gap without."], "structure": {"cell": {"a": 8.259, "b": 11.351, "c": 5.954, "beta": 133.82}, "sites": [["Zn", "2a", 0, 0, 0], ["In", "2a", 0, 0.503, 0], ["Ga", "2b", 0, 0.7655, 0.5], ["Te", "4c", 0.2184, 0.1463, 0.4764], ["Se", "4c", 0.2372, 0.8701, 0.9943]], "relaxed_in": "r²SCAN+rVV10", "starting_structure": "a calculated one from the Open Quantum Materials Database"}, "values": {"filled_shells": {"Zn 3d": {"electrons_per_atom": 10.0, "centre_eV": -6.8, "lower_mark_eV": -6.9, "upper_mark_eV": -6.5}, "In 5s": {"electrons_per_atom": 1.1, "centre_eV": -6.02, "lower_mark_eV": -11.8, "upper_mark_eV": -3.5}, "In 5p": {"electrons_per_atom": 1.7, "centre_eV": null, "lower_mark_eV": null, "upper_mark_eV": -1.4}, "Ga 4s": {"electrons_per_atom": 1.1, "centre_eV": -7.14, "lower_mark_eV": -12.8, "upper_mark_eV": -4.3}, "Ga 4p": {"electrons_per_atom": 1.8, "centre_eV": null, "lower_mark_eV": null, "upper_mark_eV": -1.6}, "Te 5s": {"electrons_per_atom": 1.7, "centre_eV": -10.78, "lower_mark_eV": -11.5, "upper_mark_eV": -6.3}, "Te 5p": {"electrons_per_atom": 4.4, "centre_eV": -2.22, "lower_mark_eV": -5.2, "upper_mark_eV": -0.6}, "Se 4p": {"electrons_per_atom": 4.6, "centre_eV": -2.69, "lower_mark_eV": -5.6, "upper_mark_eV": -0.9}}, "shares_within_0.3_eV_of_the_valence_band_top_percent": {"Te 5p": 70, "Se 4p": 20, "Ga 4p": 2, "Te 5s": 2, "In 5p": 1, "Zn 3d": 1, "the rest": 3}, "shares_within_0.3_eV_of_the_conduction_band_bottom_percent": {"In 5s": 30, "Se 4p": 16, "Te 5p": 13, "Ga 4p": 7, "In 5p": 4, "Te 5s": 2, "Ga 4s": 1, "the rest": 27}, "shares_of_the_highest_filled_state_percent": {"Te 5p": 69, "Se 4p": 23, "Ga 4p": 2, "Te 5s": 2, "Zn 3d": 1, "In 5p": 1, "the rest": 2}, "shares_of_the_lowest_empty_state_percent": {"In 5s": 32, "Se 4p": 12, "Te 5p": 11, "Ga 4p": 10, "In 5p": 4, "the rest": 30}}, "ground_state": {"method": "r²SCAN+rVV10", "program": "our DFT code", "energy_above_hull_meV_per_atom": 28, "magnetic_order": "none"}, "notes_on_the_results": {"notes": ["Part of In 5p lies far down, among the s bands, which pull its lower mark down to −12.4 eV, and can pull its centre too, which comes out at −4.82 eV, so neither is given as a value.", "Part of Ga 4p lies far down, among the s bands, which pull its lower mark down to −12.4 eV, and can pull its centre too, which comes out at −5.16 eV, so neither is given as a value."]}, "run_times": {"this_property": ["Our DFT code, r²SCAN+rVV10 single point with density of states (7 atoms, 5×5×5 k-mesh, 11×11×11 k-mesh for the density of states): 42 s on 16 vCPUs (AMD EPYC)."]}}